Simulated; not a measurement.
{"formula": "Rb4VTe4", "space_group": "P4_2/nmc", "property": "refractive index and optical absorption", "method": {"name": "r²SCAN+rVV10 by independent particles, moved to HSE06's gap, without excitons, local fields, phonons or spin–orbit coupling", "program": "dft", "known_error": "We have no test on magnets, and in our tests on 54 other crystals with direct gaps over 1.2 eV, it missed the refractive index measured below the gap by 3% on average."}, "notes": ["HSE06 can open a false gap in a magnetic chalcogenide, pnictide or intermetallic compound of V, Cr, Fe, Co or Ni that is really a metal, or make a real gap far too wide: in one of our tests three times the measured one.", "The onsets share the error of HSE06's gap. In our tests on 44 magnetic insulators of 3d metals, HSE06 missed the measured gap, mostly an edge of absorption, by 0.7 eV on average, and was usually too wide.", "The remaining notes are on the crystal's structure and ground state.", "Without a U, the gap in r²SCAN+rVV10 of a compound with moments on an open d shell can be several times too narrow.", "r²SCAN+rVV10 can choose the wrong magnetic order, or give one to a crystal that really has none."], "caution": "Some of these results are doubtful; see the notes after them.", "structure": {"origin_choice": 2, "cell": {"a": 10.138, "c": 7.54}, "sites": [["Rb", "8g", 0.25, 0.0252, 0.5842], ["V", "2a", 0.75, 0.25, 0.75], ["Te", "8g", 0.25, 0.5362, 0.0669]], "relaxed_in": "r²SCAN+rVV10", "starting_structure": "a guess, made by putting other elements into another crystal's structure, and relaxing or resizing it with learned potentials"}, "values": {"refractive_index_at_long_wavelengths": 2.12, "electronic_permittivity": 4.5, "refractive_index_at_589_nm": 2.69, "refractive_index_at_589_nm_by_polarisation": {"across c": 2.54, "along c": 2.99}, "birefringence_at_long_wavelengths": 0.005, "birefringence_at_589_nm": 0.446, "abbe_number": null, "onset_of_direct_absorption_at_1_per_μm_eV": 1.61, "onset_above_band_gap_eV": 0.07, "onset_of_direct_absorption_at_10_per_μm_eV": 2.19, "direct_absorption_at_589_nm_per_μm": 1.4, "efficiency_of_an_ideal_solar_cell_0.5_μm_thick_by_direct_absorption_percent": 18.4}, "ground_state": {"method": "r²SCAN+rVV10", "program": "dft", "energy_above_hull_meV_per_atom": 2, "magnetic_order": "ferromagnetic", "kind_of_order_is_decided_in_this_method": false}, "notes_on_the_results": {"notes": ["Every transition is moved up by 1.20 eV, which makes the least direct gap 1.55 eV, as in HSE06. That is also its band gap.", "The transition across r²SCAN+rVV10's least direct gap, at Γ, is forbidden or nearly so: its Kane energy 2|p|²/m is under 0.01 eV. The first transition at that point whose mean Kane energy is 1 eV or more lies 2.00 eV higher.", "Some polarisation reaches 1 per μm at 1.60 eV, but from 1.70 to 2.07 eV none does, and only at 2.13 eV do they all. By axis, it is first reached at 2.13 eV across c and 1.60 eV along c. In between, the strongest absorption falls back to 0.03 per μm, at 2.03 eV.", "Up to 9 eV, the mean ε₂, smoothed by 0.1 eV, has 5 peaks, of which the lowest in energy and the most prominent are 2.9 at 2.3 eV, 4.2 at 3.3 eV, 3.9 at 4.3 eV and 4.4 at 6.1 eV.", "Light of 589 nm lies above the direct gap, so the index there is the real part of a complex one, which we haven't tested and which can change fast with the wavelength. The mean index doesn't rise from 656 nm to 486, where it is 2.36 and 1.88, so it has no Abbe number.", "Sunlight (AM1.5G) offers 27.4 mA/cm² above the band gap of 1.55 eV, of which a film 500 nm thick on a mirror, with no reflection at its front, absorbs 16.2. With only the radiative loss of a perfect absorber with that gap, a film's efficiency would be 18.4%. That is as uncertain as the absorption near the edge.", "The shift exceeds the gap that it corrects, so the strength of the absorption near the edge is uncertain. Where that absorption is strong, the index is uncertain too, even at long wavelengths. In a magnet one shift for all transitions is crude, and those within an ion's own shell, which colour many such crystals, are missing. If p, d or f levels of Te form a band edge, spin–orbit coupling mixes them, which can brighten a weak or forbidden transition, though not one that parity forbids, and can shrink the spread between polarisations.", "A weaker band lies below the main absorption, and the onset at 1 per μm may be either's.", "The remaining notes are on the crystal's structure and ground state.", "The magnetic order is undecided, since the lowest states are too close to rank with confidence. The spins lie 7.5 Å or more apart and hardly couple, so they would be paramagnetic at all but the lowest temperatures.", "The gap depends on the order: in r²SCAN+rVV10 and on the same k-points, another state, with opposed spins and no net moment, has a gap that is 0.06 eV wider."]}, "run_times": {"this_property": ["HSE06 single point with band energies (18 atoms, 8 k-points, bands at 4 k-points, spin-polarised): 59 s on 32 vCPUs (Intel Xeon).", "r²SCAN+rVV10 single point with independent-particle optics (18 atoms, 48 k-points, 12-point k-mesh for the optics, 252 bands, k·p interpolation between the k-points, spin-polarised): 2.1 min on 16 vCPUs (Intel Xeon).", "r²SCAN+rVV10 single point with independent-particle optics (18 atoms, 48 k-points, 1 k-point for the optics, 36 empty bands, spin-polarised): 1.9 min on 16 vCPUs (Intel Xeon).", "Together these used 95 vCPU-minutes."]}}